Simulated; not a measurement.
{"formula": "NbCr2", "space_group": "Fd-3m", "property": "core-level shift in X-ray photoemission", "of": {"line": "Cr 2p", "reference": "chromium, in space group 229"}, "method": {"name": "r²SCAN without spin–orbit coupling, with a core electron lifted to the Fermi level on one atom in a supercell of 48 atoms, and the valence electrons relaxed (ΔSCF). Our own script subtracts the reference crystal's result", "program": "VASP 6.6.1", "known_error": "In our tests on 43 lines of metals it missed the measured shifts by 0.3 eV on average, and Pd's and Pt's in intermetallics were about 0.6 too high."}, "notes": ["A positive shift is a higher binding energy than the reference's. The initial-state part is from the level's depth in the ground state, and the screening part is positive where the hole is screened less well than in the reference. Satellites, vibrations and surfaces are left out.", "The level's depth is from the crystal's own cell, and the screening part from two runs of the supercell with the same settings, with the hole and without. There the hole's atom is a species of its own, and the others may have softer PAW files.", "The reference was calculated at its measured structure.", "The remaining notes are on the crystal's structure and ground state.", "r²SCAN puts the magnetic metals Cr, Fe and Co too low in energy beside many of their compounds, so one that has been made can seem unstable, most of all where that element is among its competing phases."], "structure": {"origin_choice": 2, "cell": {"a": 6.914}, "sites": [["Nb", "8a", 0.125, 0.125, 0.125], ["Cr", "16d", 0.5, 0.5, 0.5]], "relaxed_in": "r²SCAN", "starting_structure": "a measured one from the Crystallography Open Database"}, "values": {"binding_energy_from_the_fermi_level_eV": 574.05, "binding_energy_shift_eV": -0.21, "initial_state_part_eV": -0.18, "screening_part_eV": -0.03, "counted_from": "the Fermi level", "reference_counted_from": "the Fermi level"}, "ground_state": {"method": "r²SCAN", "program": "our DFT code", "energy_above_hull_meV_per_atom": 151, "magnetic_order": "none"}, "run_times": {"this_property": ["VASP, r²SCAN ground state with its core levels, 2 runs: 15 s (1 atom, 26×26×26 k-mesh) and 69 s (6 atoms, 10×10×10 k-mesh) on 16 vCPUs.", "VASP, r²SCAN ΔSCF core-level binding energy from a ground state and a core-hole run, 2 runs (4×4×4 k-mesh): 8.5 min (32 atoms) and 36 min (48 atoms) on 16 vCPUs (AMD EPYC).", "Together these used 12 vCPU-hours.", "Its runs, timed or not, include those on its reference."]}}